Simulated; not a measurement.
{"formula": "Na3AlF6", "space_group": "P2_1/c", "property": "the electronic and static permittivities, Born charges and optical vibrations at Γ", "method": {"name": "the dielectric response, starting from the crystal as relaxed in PBEsol", "program": "our DFT code", "run_in": "PBEsol", "as_run": ["Our DFT code calculated the response to a field and the vibrations at Γ by perturbation theory in PBEsol, for the relaxed crystal."], "by_quantity": ["birefringence: PBEsol, of the electrons alone, at long wavelengths; in size", "refractive index: PBEsol, of the electrons alone, at long wavelengths"], "in_general": "Perturbation theory gives the electronic permittivity and, except in most magnets, the Born charges. Where it can't take the ground state's functional, another stands in. Harmonic vibrations give the ions' part. Against measurements, r²SCAN's electronic permittivity was typically 5% off (HSE06's 2%), at worst 31% high or 66% low, and the top frequency 3%. Across 120 crystals, r²SCAN's static permittivity was typically 4% off below 20, and 21% above. Our DFT code gives the electrons' response and force constants. A repeat uses VASP. Our own scripts take slopes where runs give only forces or Berry phases, impose symmetry and sum rules, find the modes, and apply Gonze and Lee's formulas."}, "notes": ["Our DFT code calculated the response to a field and the vibrations at Γ by perturbation theory in PBEsol, for the relaxed crystal."], "values": {"electronic_permittivity": 1.91, "static_permittivity": 6.9, "refractive_index": 1.382, "birefringence": 0.002, "lowest_optical_vibration_at_Γ_in_cm⁻¹": 80, "highest_vibration_at_Γ_without_the_longitudinal_shift_in_cm⁻¹": 607, "highest_vibration_at_Γ_with_the_longitudinal_shift_in_cm⁻¹": 663}, "structure": {"cell": {"a": 5.401, "b": 5.615, "c": 9.455, "beta": 124.68}, "sites": [["Na", "2a", 0, 0, 0], ["Na", "4e", 0.2298, 0.0554, 0.7464], ["Al", "2d", 0.5, 0, 0.5], ["F", "4e", 0.1787, 0.1756, 0.4517], ["F", "4e", 0.2679, 0.7319, 0.4328], ["F", "4e", 0.3898, 0.0489, 0.2809]], "relaxed_in": "PBEsol", "starting_structure": "a measured one from the Crystallography Open Database"}, "notes_on_the_results": {"notes": ["Electronic permittivity ε∞, with the ions held: 1.91 along b, and from 1.91 to 1.91 in the plane of a and c, with a mean of 1.91. Well below the gap and above the vibrations, the mean gives a refractive index of 1.382, and the birefringence is 0.002.", "Born charges in e, as means over directions: Na1 +1.06, Na2 +1.07, Al +2.67, F1 −0.98 (principal values −1.24, −0.86 and −0.84), F2 −0.99 (principal values −1.27, −0.86 and −0.82), F3 −0.98 (principal values −1.25, −0.87 and −0.81).", "Static permittivity, with the ions free and the cell held: 5.70 along b, and from 5.69 to 9.22 in the plane of a and c, with a mean of 6.87. Of the 4.96 that the ions add to the mean, 1.29 comes from the vibration at 87 cm⁻¹ (kinetic energy 65% F, 23% Na and 12% Al), 0.66 from that at 167 cm⁻¹ (49% F and 49% Na) and 0.48 from that at 150 cm⁻¹ (64% Na and 28% F). The lowest vibration that adds 0.1 or more is at 85 cm⁻¹ (60% F, 26% Na and 14% Al), and adds 0.12. The polar vibrations' mean frequency, weighted by what each adds and taken over inverse squares, is 132 cm⁻¹.", "Optical vibrations at Γ, without the longitudinal shift, run from 80 to 607 cm⁻¹, and number 57. The lowest one's kinetic energy is 74% F and 26% Na, and the highest one's 64% Al and 35% F. With the field that a long polar wave brings, the highest frequency in any direction is 663 cm⁻¹."]}, "run_times": {"this_calculation": ["Our DFT code, PBEsol DFPT Γ-point phonons, permittivity and Born charges with their ground state (20 atoms, 36 k-points): 72 s on 16 vCPUs (AMD EPYC)."]}}